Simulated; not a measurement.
{"material": "amorphous Si₆₅Ca₂₄Al₁₁ oxynitride with 37% N", "nominal_atomic_percent": {"Al": 4.51, "Ca": 9.84, "N": 21.83, "O": 37.17, "Si": 26.65}, "how_its_cells_were_made": "The learned potential PET-MAD-S 1.6 cooled 6 melts of about 100 atoms (starting temperature 3800 to 4300 K) at 84 to 94 K/ps, with its pressure corrected to DFT's, to 45% of their starting temperature, and then to 300 K in a few ps. VASP, in r²SCAN+rVV10 without spin, then relaxed each glass's atoms and volume at 0 K. Springs kept the hot anions from pairing. So fast a quench leaves more disorder than a real glass has, and the composition may really crystallise or unmix.", "cell": "Number 5 of 6. One cell's values scatter about the glass's.", "atoms_in_the_cell": {"Al": 4, "Ca": 10, "N": 22, "O": 37, "Si": 27}, "structure": {"method": "A learned potential's quench, last relaxed in r²SCAN+rVV10 by our DFT code.", "cubic_cell_side_angstrom": 10.876, "positions_angstrom": {"Al": [[8.56, 4.97, 2.27], [7.8, 6.15, 7.02], [3.7, 0.39, 2.82], [4.86, 6.34, 2.67]], "Ca": [[4.85, 1.0, 10.48], [5.71, 9.38, 8.16], [10.72, 6.1, 4.83], [2.34, 6.07, 8.46], [2.29, 8.3, 2.39], [0.42, 0.41, 5.78], [3.85, 5.23, 5.53], [7.12, 7.09, 10.65], [9.59, 2.12, 0.17], [6.94, 0.04, 4.49]], "N": [[3.61, 10.42, 9.01], [1.0, 8.29, 4.48], [4.51, 0.79, 4.49], [1.61, 3.95, 7.65], [5.5, 3.23, 5.66], [1.71, 1.18, 7.8], [9.64, 7.62, 2.91], [5.31, 9.29, 5.69], [5.06, 7.6, 1.3], [7.79, 9.68, 6.71], [0.78, 10.33, 9.83], [2.65, 10.06, 6.15], [9.32, 7.22, 6.69], [2.77, 8.65, 0.12], [6.56, 9.44, 10.77], [4.93, 7.34, 9.38], [8.19, 2.29, 4.93], [9.93, 0.46, 7.66], [7.28, 1.35, 0.22], [7.54, 7.66, 4.83], [9.39, 8.88, 8.91], [7.06, 9.09, 2.63]], "O": [[9.61, 4.3, 3.59], [7.81, 4.71, 6.08], [4.31, 1.17, 7.08], [2.71, 0.55, 0.5], [4.9, 4.57, 2.94], [8.18, 3.53, 1.39], [10.23, 1.56, 3.43], [4.42, 5.17, 7.75], [3.53, 9.56, 3.56], [1.59, 4.92, 5.12], [0.21, 2.21, 9.42], [0.71, 1.73, 1.28], [0.25, 6.72, 8.8], [5.03, 6.85, 4.35], [7.31, 6.21, 2.59], [3.06, 6.01, 10.88], [7.07, 5.85, 8.65], [0.83, 6.31, 1.6], [2.84, 2.74, 5.51], [6.11, 6.99, 6.82], [1.96, 0.78, 3.37], [9.52, 9.55, 4.8], [4.94, 10.59, 1.66], [5.55, 3.38, 0.63], [3.6, 2.21, 1.92], [2.66, 7.23, 6.47], [7.53, 0.05, 8.91], [9.22, 5.91, 0.89], [3.06, 6.15, 2.56], [10.52, 8.28, 0.44], [9.25, 10.58, 0.05], [6.16, 2.26, 2.65], [0.55, 8.79, 7.09], [0.07, 2.83, 5.5], [2.66, 2.67, 10.05], [1.95, 3.91, 1.23], [0.05, 10.1, 2.58]], "Si": [[10.55, 8.92, 3.69], [0.32, 0.67, 8.68], [7.82, 7.71, 3.14], [7.61, 10.7, 10.55], [10.38, 7.8, 7.95], [3.97, 7.5, 10.79], [8.7, 10.26, 7.96], [6.91, 2.56, 1.2], [4.01, 10.09, 5.03], [2.24, 5.49, 1.33], [9.68, 2.82, 4.38], [5.89, 7.8, 5.33], [2.26, 2.27, 0.76], [5.47, 6.22, 8.27], [10.27, 9.45, 10.26], [1.67, 2.69, 8.7], [3.08, 0.18, 7.56], [4.34, 2.02, 5.65], [7.11, 3.36, 5.58], [0.56, 0.81, 2.64], [8.59, 8.56, 5.83], [4.9, 3.21, 2.17], [1.5, 3.6, 6.01], [10.27, 7.02, 1.38], [5.86, 9.22, 1.45], [2.48, 10.11, 10.27], [1.79, 8.49, 6.03]]}}, "density": {"method": "The volume that VASP's r²SCAN+rVV10 gave after the learned potential's quench.", "known_error": "It was 4% from the measured density (root mean square) in 45 oxide glasses and dense films.", "g_per_cm3": 2.8}, "thermal_conductivity": {"method": "Calculated by the harmonic theory of Allen and Feldman, in r²SCAN+rVV10 without spin, by our plane-wave PAW DFT code. That relaxed the cell's atoms again at its volume, to 0.003 eV/Å, and found its force constants by perturbation theory, at 500 eV and Γ. They were interpolated to 4×4×4 wavevectors, with the long-ranged forces of the Born charges. A mode's diffusivity sums its couplings to the others by the heat flux, and we gave that sum's delta function a Gaussian's standard deviation of 1.5 meV, which is four spacings of the lower half of the modes. The modes have Bose–Einstein statistics, and the structure is frozen at every temperature. Anharmonicity, the long free paths of sound waves, any electrons' heat and a film's interfaces are left out.", "known_error": "It usually reads low, and it failed its check on films. For about 55 bulk oxide glasses at room temperature, it gave a median 0.8 of the measured value, and 0.65 to 1.1 for eight in ten. About a quarter of those were measured as diffusivities, which we multiplied by our own heat capacities. For 19 oxide and nitride films the median was 0.8 too, but that range was 0.5 to 1.6, and it predicted the changes between one laboratory's films no better than assuming none. In–Zn and In–Ga–Zn oxides read 0.45 to 0.75, and no oxide of Hf or Zr could be checked. Other temperatures are nearly unchecked, and the cold values can be much lower still, as Si₃N₄'s was at 100 K.", "at_300_k_w_per_m_k": 0.966, "along_x_y_and_z_at_300_k_w_per_m_k": [1.08, 0.945, 0.875], "by_temperature_w_per_m_k": {"100 K": 0.433, "150 K": 0.636, "200 K": 0.782, "250 K": 0.888, "300 K": 0.966, "400 K": 1.07, "500 K": 1.13, "600 K": 1.17}}, "dielectric_response": {"method": "Perturbation theory in r²SCAN+rVV10 by our DFT code, on a shifted 2×2×2 mesh, with the ions' part from the harmonic modes at Γ. One soft mode can dominate that part in a cell.", "known_error": "These weren't themselves checked against measurements. In 356 oxide cells both constants were a median 2% above those of a method in VASP, whose static constant erred by about 25% against measured oxides. That one was 1.6 to 1.8 times too high for five of nine films with much La or Zr, and only 0.4 to 0.6 of the four highest measured constants, those of Nb₂O₅, SrTa₂O₆, LaLuO₃ and a bismuth borate.", "electronic_dielectric_constant": 3.06, "static_dielectric_constant": 8.43, "mean_born_charges_e": {"Al": 2.89, "Ca": 2.37, "N": -2.21, "O": -1.88, "Si": 3.07}}, "run_times": ["r²SCAN+rVV10 relaxation, perturbation theory with a field and Allen–Feldman sums in our DFT code (100 atoms): 378 s on 16 vCPUs (AMD EPYC)."]}